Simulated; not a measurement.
{"formula": "MnMoO4", "space_group": "P2/c", "property": "relaxed structure and ground state", "method": {"name": "PBE0", "program": "dft", "in_general": "The crystal is relaxed with density functional theory in a plane-wave PAW code, using PBE0, a hybrid functional with a quarter of exact exchange, with spin. DFT starts from a learned potential's guess (PET-MAD or PET-OMat) where that lies near the starting structure, and from the starting structure too where the guess goes far. A few collinear magnetic orders are tried wherever a moment survives, and the relaxation keeps the starting symmetry unless such an order lowers it. All this is at 0 K, for perfectly ordered crystals, without zero-point energy, spin–orbit coupling, a Hubbard U or long-range dispersion forces. Here r²SCAN relaxes each crystal first and searches its magnetic orders. PBE0 then relaxes it again on a coarser k-mesh, and its energy is corrected to the usual mesh by the change that r²SCAN shows between the two. In HSE06, where we tested it, that leaves an error of about 2 meV per atom in an insulator, and up to 20 in a metal. Where both functionals give a crystal no moments and a gap of over 0.15 eV, and r²SCAN shows that the coarser mesh displaces its structure, that is corrected in the same way.", "caveats": ["This is the dense wolframite form. The usual form is in C2/m, and is calculated apart."]}, "structure": {"cell": {"a": 4.812, "b": 5.794, "c": 4.93, "beta": 90.64}, "sites": [["Mn", "2e", 0, 0.1926, 0.25], ["Mo", "2f", 0.5, 0.6867, 0.25], ["O", "4g", 0.2514, 0.1276, 0.6023], ["O", "4g", 0.2891, 0.3975, 0.0516]], "relaxed_in": "PBE0", "starting_structure": "a calculated one from the Materials Project", "before_relaxation": {"space_group": "P2/c", "cell": {"a": 4.749, "b": 5.729, "c": 4.951, "beta": 90.59}, "sites": [["Mn", "2e", 0, 0.182, 0.25], ["Mo", "2f", 0.5, 0.6852, 0.25], ["O", "4g", 0.2451, 0.1232, 0.6006], ["O", "4g", 0.2846, 0.3942, 0.0577]]}}, "values": {"volume_Å3_per_atom": 11.45, "density_g_per_cm3": 5.19, "formation_energy_eV_per_atom": -2.015, "band_gap_eV": 3.55, "least_direct_gap_eV": 3.7, "magnetic_order": "antiferromagnetic", "net_spin_moment_μB_per_formula_unit": 0.0, "largest_atomic_spin_moment_μB": 4.15}, "notes_on_the_results": {"notes": ["Relaxed MnMoO₄: space group P2/c, 12 atoms in the primitive cell, 11.45 Å³ per atom, 5.19 g/cm³", "Neighbours: Mn has 6 O (2 at 2.08, 2 at 2.14 and 2 at 2.34 Å) [MnO₆ octahedron, uneven bonds, angles 75 to 110°]. Mo has 6 O (2 at 1.76, 2 at 1.87 and 2 at 2.18 Å) [MoO₆ octahedron, uneven bonds, angles 72 to 105°]. O1 has 1 Mo at 1.76 Å and 2 Mn at 2.14 and 2.34 Å. O2 has 2 Mo at 1.87 and 2.18 Å and 1 Mn at 2.08 Å. The shortest Mo–Mo distance is 3.28 Å, Mn–Mn 3.33 Å and Mn–Mo 3.50 Å.", "Formation energy: −2.015 eV per atom, from antiferromagnetic δ-Mn (space group Im-3m, not its usual form), bcc Mo (space group Im-3m) and O₂ molecules.", "Magnetism: antiferromagnetic, with no net moment. Spins are parallel out to 4.33 Å, and opposed in all of the Mn–Mn pairs at 4.81 Å and in none at 4.93 Å. The spins form alternating (100) layers, 4.8 Å apart. The moments within atomic spheres, whose radii are about 0.4 of each atom's shortest bond and so grow with it, are Mn ±4.15 μB. r²SCAN searched the magnetic orders from 12 collinear starts, and its best with opposed spins was then relaxed in PBE0, as were parallel spins. In PBE0 it lies 13.2 meV per Mn below them. In r²SCAN itself, the best order with opposed spins lies 35 meV per Mn below parallel spins.", "r²SCAN had relaxed the crystal to 11.17 Å³ per atom.", "Band gap (PBE0): 3.55 eV, indirect. The least direct gap is 3.70 eV. That is in the zone of the magnetic cell, which is twice as large as the crystal's primitive cell and folds its bands. On this structure r²SCAN's gap is 1.60 eV, and its least direct gap is 1.70 eV."]}, "run_times": {"this_calculation": ["r²SCAN single point, 21 runs (spin-polarised): from 6 s (12 atoms, 96 k-points, light settings) to 73 s (24 atoms, 144 k-points) on 4 vCPUs, summing to 7.7 min.", "r²SCAN single point, 2 runs (spin-polarised): 8 s (12 atoms, 300 k-points) and 36 s (24 atoms, 144 k-points) on 16 vCPUs (AMD EPYC).", "r²SCAN relaxation, 2 runs (spin-polarised): 39 s (24 atoms, 36 k-points, 6 steps) and 46 s (12 atoms, 72 k-points, 7 steps) on 4 vCPUs.", "r²SCAN relaxation (12 atoms, 150 k-points, spin-polarised, 2 steps): 3 s on one H100 GPU.", "PBE0 single point, 2 runs (spin-polarised): 28 s (12 atoms, 48 k-points) and 82 s (24 atoms, 24 k-points) on 16 vCPUs (AMD EPYC).", "PBEsol+U single point, 2 runs (spin-polarised): 5 s (12 atoms, 3×3×3 k-mesh) and 9 s (24 atoms, 12 k-points) on 4 vCPUs (Intel Xeon 6975P-C).", "PBE0 single point, 2 runs (spin-polarised): 63 s (12 atoms, 48 k-points) and 3.5 min (24 atoms, 24 k-points) on 16 vCPUs (AMD EPYC).", "PBE0 relaxation, 2 runs (spin-polarised): 66 s (12 atoms, 48 k-points, 7 steps) and 3.2 min (24 atoms, 24 k-points, 8 steps) on 16 vCPUs (AMD EPYC).", "r²SCAN single point with band energies, 3 runs (24 atoms, 144 k-points, spin-polarised): from 21 s (bands at 50 k-points) to 38 s (bands at 94 k-points) on 16 vCPUs, summing to 89 s.", "PBE0 single point with band energies (24 atoms, 30 k-points, bands at 4 k-points, spin-polarised): 57 s on 16 vCPUs (AMD EPYC).", "Together these used 4.3 vCPU-hours and 3 s of an H100."]}}